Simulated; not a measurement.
{"series": "Defects on P's site in BP, at a charge of 0, as scatterers of heat", "what_changes": "the guest", "about": "These values are gathered from the members' own records, and the series may have further members that aren't given here. A pair of members is compared in the methods that have both. The methods disagree on it if two put it in opposite orders, each by more than any stated margin, and it's otherwise too close to tell if one is within that margin. Signs are counted likewise. A percentage is null where the mean size is within the margin. Agreement between methods doesn't show that they're right.", "quantities": [{"quantity": "the thermal resistivity that 1e20 defects per cm³ add at 300 K, in m K/kW", "methods_and_checks": ["Each value is from VASP's force constants in that method, our T-matrix for one defect, and phono3py's Boltzmann equation, with our own sum over the three lowest branches. HSE06 and PBEsol take part of their force constants from r²SCAN, so the three aren't independent. Scattering by free carriers is left out, and for dopants that give them the measured added resistivity is typically four times r²SCAN's. For other impurities r²SCAN's is typically off by a factor of 1.6, either way. Both missed our pass mark of 1.5. Defects nearly always lower the conductivity, so the tally of signs says little here."], "members": [{"member": "H", "note": "In r²SCAN the guest has moved 0.9 Å off the site of the P that it replaces, so it isn't a plain substitution.", "r²SCAN": 4.63, "HSE06": 4.67, "PBEsol": 4.92}, {"member": "N", "r²SCAN": 0.685, "HSE06": 0.702, "PBEsol": 0.731}, {"member": "O", "r²SCAN": 2.17, "HSE06": 2.12, "PBEsol": 2.33}, {"member": "F", "note": "In r²SCAN the guest has moved 0.6 Å off the site of the P that it replaces, so it isn't a plain substitution.", "r²SCAN": 5.33, "HSE06": 5.34, "PBEsol": 5.42}, {"member": "As", "r²SCAN": 3.07, "HSE06": 2.92, "PBEsol": 3.09}, {"member": "Sb", "r²SCAN": 4.68, "HSE06": 4.38, "PBEsol": 4.65}], "agreement": {"all methods": {"on_each_member's_sign": {"agree": 6, "disagree": 0}, "on_each_pair's_order": {"agree": 14, "disagree": 1}}, "HSE06 against r²SCAN": {"on_each_member's_sign": {"agree": 6, "disagree": 0}, "on_each_pair's_order": {"agree": 14, "disagree": 1}, "mean_difference": -0.0722, "mean_absolute_difference_as_percent_of_the_mean_size": 2.8, "mean_absolute_difference_in_changes_between_members_as_percent_of_their_mean_size": 7.0}, "PBEsol against r²SCAN": {"on_each_member's_sign": {"agree": 6, "disagree": 0}, "on_each_pair's_order": {"agree": 14, "disagree": 1}, "mean_difference": 0.096, "mean_absolute_difference_as_percent_of_the_mean_size": 3.1, "mean_absolute_difference_in_changes_between_members_as_percent_of_their_mean_size": 6.4}}}, {"quantity": "the fall in the conductivity, as a mean over directions, at 300 K with 1e20 defects per cm³, in per cent", "methods_and_checks": ["Each value is from VASP's force constants in that method, our T-matrix for one defect, and phono3py's Boltzmann equation, with our own sum over the three lowest branches. HSE06 and PBEsol take part of their force constants from r²SCAN, so the three aren't independent. Scattering by free carriers is left out, and for dopants that give them the measured added resistivity is typically four times r²SCAN's. For other impurities r²SCAN's is typically off by a factor of 1.6, either way. Both missed our pass mark of 1.5. Defects nearly always lower the conductivity, so the tally of signs says little here."], "members": [{"member": "H", "note": "In r²SCAN the guest has moved 0.9 Å off the site of the P that it replaces, so it isn't a plain substitution.", "r²SCAN": 67.7, "HSE06": 70.6, "PBEsol": 70.0}, {"member": "N", "r²SCAN": 23.6, "HSE06": 26.5, "PBEsol": 25.8}, {"member": "O", "r²SCAN": 49.5, "HSE06": 52.1, "PBEsol": 52.5}, {"member": "F", "note": "In r²SCAN the guest has moved 0.6 Å off the site of the P that it replaces, so it isn't a plain substitution.", "r²SCAN": 70.7, "HSE06": 73.3, "PBEsol": 72.0}, {"member": "As", "r²SCAN": 58.1, "HSE06": 59.9, "PBEsol": 59.5}, {"member": "Sb", "r²SCAN": 67.9, "HSE06": 69.2, "PBEsol": 68.9}], "agreement": {"margin": 1.0, "all methods": {"on_each_member's_sign": {"agree": 6, "disagree": 0}, "on_each_pair's_order": {"agree": 14, "disagree": 0, "too_close_to_tell": 1}}, "HSE06 against r²SCAN": {"on_each_member's_sign": {"agree": 6, "disagree": 0}, "on_each_pair's_order": {"agree": 14, "disagree": 0, "too_close_to_tell": 1}, "mean_difference": 2.35, "mean_absolute_difference_as_percent_of_the_mean_size": 4.2, "mean_absolute_difference_in_changes_between_members_as_percent_of_their_mean_size": 3.8}, "PBEsol against r²SCAN": {"on_each_member's_sign": {"agree": 6, "disagree": 0}, "on_each_pair's_order": {"agree": 14, "disagree": 0, "too_close_to_tell": 1}, "mean_difference": 1.87, "mean_absolute_difference_as_percent_of_the_mean_size": 3.3, "mean_absolute_difference_in_changes_between_members_as_percent_of_their_mean_size": 4.6}}}, {"quantity": "the guest's mean stiffness against being moved alone, as a change in per cent from that of the atom that it replaces", "methods_and_checks": ["Each value is from VASP's force constants in that method, our T-matrix for one defect, and phono3py's Boltzmann equation, with our own sum over the three lowest branches. HSE06 and PBEsol take part of their force constants from r²SCAN, so the three aren't independent. Scattering by free carriers is left out, and for dopants that give them the measured added resistivity is typically four times r²SCAN's. For other impurities r²SCAN's is typically off by a factor of 1.6, either way. Both missed our pass mark of 1.5."], "members": [{"member": "H", "note": "In r²SCAN the guest has moved 0.9 Å off the site of the P that it replaces, so it isn't a plain substitution.", "r²SCAN": -56.0, "HSE06": -58.0, "PBEsol": -59.0}, {"member": "N", "r²SCAN": -21.0, "HSE06": -16.0, "PBEsol": -16.0}, {"member": "O", "r²SCAN": -47.0, "HSE06": -41.0, "PBEsol": -45.0}, {"member": "F", "note": "In r²SCAN the guest has moved 0.6 Å off the site of the P that it replaces, so it isn't a plain substitution.", "r²SCAN": -64.0, "HSE06": -63.0, "PBEsol": -66.0}, {"member": "As", "r²SCAN": -3.0, "HSE06": -3.0, "PBEsol": -3.0}, {"member": "Sb", "r²SCAN": 1.0, "HSE06": 1.0, "PBEsol": 0.0}], "agreement": {"margin": 2.0, "all methods": {"on_each_member's_sign": {"agree": 5, "disagree": 0, "too_close_to_tell": 1}, "on_each_pair's_order": {"agree": 15, "disagree": 0}}, "HSE06 against r²SCAN": {"on_each_member's_sign": {"agree": 5, "disagree": 0, "too_close_to_tell": 1}, "on_each_pair's_order": {"agree": 15, "disagree": 0}, "mean_difference": 1.67, "mean_absolute_difference_as_percent_of_the_mean_size": 7.3, "mean_absolute_difference_in_changes_between_members_as_percent_of_their_mean_size": 11.0}, "PBEsol against r²SCAN": {"on_each_member's_sign": {"agree": 5, "disagree": 0, "too_close_to_tell": 1}, "on_each_pair's_order": {"agree": 15, "disagree": 0}, "mean_difference": 0.167, "mean_absolute_difference_as_percent_of_the_mean_size": 6.8, "mean_absolute_difference_in_changes_between_members_as_percent_of_their_mean_size": 10.4}}}]}